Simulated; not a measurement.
{"formula": "KBH4", "space_group": "P4_2/nmc", "property": "point defect", "of": {"defect": "Ge on B's site"}, "method": {"name": "HSE06 supercell at one k-point, with the atoms held where r²SCAN left them after a search in PBEsol, and corrected for its size", "program": "VASP 6.6.1, with our DFT code for the band gap and the permittivities, and pydefect 0.10.1 for the correction"}, "notes": ["Charges from +1 to −1 were calculated, in a supercell of 96 atoms whose images lie 11.4 Å apart. There, at one mean-value k-point, away from Γ, VASP relaxed eleven defect structures with PBEsol, and then, with r²SCAN, the best at each charge that the defect held. A relaxation stops, often at its first step in the second functional, once it is predicted to gain under 4 meV more in the first or 8 meV in the second, and that gain is counted. One that runs out of steps may have up to 50 meV left. The size correction (after Kumagai and Oba) uses a static permittivity of 4.2 to 4.6 by axis.", "Only the nearest neighbours are listed, so longer bonds may be left out.", "The remaining notes are on the crystal's structure and ground state.", "The gap in r²SCAN is typically 20 to 30% too narrow, by our tests."], "caution": "Some of these results are doubtful; see the notes after them.", "values": {"host_band_gap_eV": 7.4, "stable_charges": [1, -1], "further_charges_may_be_stable": true, "transition_levels": [{"charges": "+1/-1", "above_valence_band_eV": 5.23, "below_conduction_band_eV": 2.17}]}, "structure": {"origin_choice": 2, "cell": {"a": 4.676, "c": 6.555}, "sites": [["K", "2a", 0.75, 0.25, 0.75], ["B", "2b", 0.75, 0.25, 0.25], ["H", "8g", 0.25, 0.5362, 0.6423]], "relaxed_in": "r²SCAN", "starting_structure": "a measured one, of the deuterated compound, from the Crystallography Open Database"}, "ground_state": {"method": "r²SCAN", "program": "our DFT code", "energy_above_hull_meV_per_atom": 0, "magnetic_order": "none"}, "notes_on_the_results": {"notes": ["VASP then ran HSE06 on three of the defect's structures and on the perfect cell, with the atoms held. Those are the states that were stable in r²SCAN or might become so, and the hybrid hasn't tested any other charge. The valence-band top is the perfect cell's highest level, moved by r²SCAN's step from its k-point to the true top, and the gap of 7.4 eV is HSE06's by our DFT code.", "As the Fermi level rises through the gap, the defect's charge goes from +1 to −1. (+1/−1) lies 5.23 eV above the valence-band top and 2.17 eV below the conduction-band bottom. It takes more than one electron at once, but there the charge 0 lies 0.05 eV higher, so near that a negative U isn't shown.", "Counting from the valence-band top, the study from r²SCAN's energies, in the same gap, has (+1/0) at 5.12 eV; (0/−1) at 5.17 eV.", "At a charge of +1, it has 4 H at 1.52 Å, where B had 4 H at 1.22 Å. At a charge of −1, it has 3 H at 1.58 to 1.63 Å, where B had 4 H at 1.22 Å (of which 1 H is now 2.67 Å away), and lies 0.4 Å off the site, and one H atom has moved 1.8 Å off its site.", "HSE06 often makes so wide a gap too narrow, by a few tenths of an eV or, in the widest, by over 2 eV, so levels may lie further from one edge or both than is given, and one just inside the true gap may be missed."], "on_the_method": {"known_error": "Twenty donors' levels were 0.13 eV from measured ones on average, but the eight deeper than 0.1 eV were 0.3 off and the worst 1.2."}}, "run_times": {"this_property": ["Our DFT code, r²SCAN single point (12 atoms, 64 k-points): 6 s on 4 vCPUs (AMD EPYC).", "Our DFT code, HSE06 single point with band energies (12 atoms, 32 k-points, bands at 2 k-points): 12 s on 16 vCPUs (AMD EPYC).", "Our DFT code, r²SCAN single point with band energies (12 atoms, 180 k-points, bands at 4 k-points): 8 s on 4 vCPUs (AMD EPYC).", "Our DFT code, r²SCAN DFPT Γ-point phonons, permittivity and Born charges with their ground state (12 atoms, 64 k-points, further k-points of its own for the field's response): 12 s on 16 vCPUs (AMD EPYC).", "pydefect, finite-size charge corrections, 12 runs: 2 to 3 s each on 4 vCPUs, summing to 25 s.", "Its runs, timed or not, include those on the perfect crystal, and the semilocal search for the defect's structures."]}}